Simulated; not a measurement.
{"formula": "CaMgAu2Al", "space_group": "I-4m2", "property": "relaxed structure and formation energy", "method": {"name": "r²SCAN", "program": "our DFT code", "known_error": "On alloys and other crystals with few anions or none in our tests, it missed measured formation enthalpies by 0.05 eV per atom and volumes by 1.5% on average. Its competing phases and elements may have used any of our builds. Put on one zero, their energies agreed within 0.13 meV per atom in nine of ten, but about one magnetic run in fifty ended in another state."}, "notes": ["A learned potential took the relaxation's first steps, and DFT finished it. No distortion of lower symmetry was looked for, except any that an order of spins or orbitals brings, so the crystal may be unstable against one.", "The values with spin–orbit coupling rest on a further run, with no atom moved. All the others leave it out. In our tests on six compounds, our DFT code and VASP differed by 0.01 eV per atom on average in the coupling's effect on the formation energy.", "The hull is built from a list of measured and predicted phases of these elements, in the same method. Most of those were relaxed by a learned potential and then loosely by DFT, which in a few left the potential's cell as it was.", "In our tests the cohesive energies of 22 transition metals missed by 0.4 eV per atom on average, and a compound carries its elements' errors in proportion.", "The states at the Fermi level are averaged over about 0.1 eV.", "The formation energy is relative to fcc Ca, hcp Mg, fcc Au and fcc Al.", "Our list of phases has no other structure of this formula, so none was compared."], "values": {"formation_energy_eV_per_atom": -0.661, "energy_above_hull_meV_per_atom": 34, "cohesive_energy_eV_per_atom": 3.51, "band_gap_eV": 0.0, "states_at_fermi_level_per_eV_per_atom": 0.49, "unenhanced_sommerfeld_coefficient_mJ_per_K2_per_mol_of_atoms": 1.15, "density_g_per_cm3": 7.62, "volume_Å3_per_atom": 21.16, "magnetic_order": "none", "formation_energy_with_spin_orbit_eV_per_atom": -0.685, "band_gap_with_spin_orbit_eV": 0.0, "states_at_fermi_level_with_spin_orbit_per_eV_per_atom": 0.48, "dimensions_of_bonding": 3, "is_polar": false, "nearest_neighbours_Å": {"Au–Al": 2.64, "Mg–Au": 2.64, "Ca–Au": 3.29}, "neighbours": {"Ca": "8 Au at 3.29 Å, 4 Mg at 3.64 Å and 4 Al at 3.64 Å", "Mg": "4 Au at 2.64 Å, 4 Al at 2.98 Å and 4 Ca at 3.64 Å [distorted cuboctahedron]", "Au": "2 Mg at 2.64 Å, 2 Al at 2.64 Å, 1 Au at 2.76 Å and 4 Ca at 3.29 Å", "Al": "4 Au at 2.64 Å, 4 Mg at 2.98 Å and 4 Ca at 3.64 Å [distorted cuboctahedron]"}, "lowest_mixture_of_other_formulas": [{"formula": "CaAuAl", "space_group": "Pnma", "share_of_atoms": 0.6, "formation_energy_eV_per_atom": -0.752, "structure_is_from": "the Materials Project"}, {"formula": "MgAu", "space_group": "Pm-3m", "share_of_atoms": 0.4, "formation_energy_eV_per_atom": -0.61, "structure_is_from": "the Materials Project"}], "energy_above_that_mixture_meV_per_atom": 34}, "structure": {"cell": {"a": 4.22, "c": 11.882}, "sites": [["Ca", "2a", 0, 0, 0], ["Mg", "2c", 0, 0.5, 0.25], ["Au", "4e", 0, 0, 0.3838], ["Al", "2d", 0, 0.5, 0.75]], "relaxed_in": "r²SCAN", "before_relaxation": {"source": "a calculated one from the Alexandria database", "space_group": "I-4m2", "cell": {"a": 4.235, "c": 12.089}, "sites": [["Ca", "2a", 0, 0, 0], ["Mg", "2c", 0, 0.5, 0.25], ["Au", "4e", 0, 0, 0.3846], ["Al", "2d", 0, 0.5, 0.75]]}}, "notes_on_the_results": {"notes": ["No lower state came from starting with parallel spins."]}, "run_times": {"relaxation_and_ground_state": ["The learned potential PET-MAD, first guess at the structure, which DFT may not use (5 atoms): 11 s on 4 vCPUs (AMD EPYC).", "Our DFT code, r²SCAN single point, 5 runs (5 atoms): from 7 s (288 k-points, light settings) to 13 s (864 k-points) on 4 vCPUs (AMD EPYC), summing to 52 s.", "Our DFT code, r²SCAN relaxation, 2 runs (5 atoms): 19 s (400 k-points, 6 steps) and 20 s (864 k-points, 5 steps) on 4 vCPUs (AMD EPYC).", "Our DFT code, r²SCAN single point with band energies (5 atoms, 400 k-points, bands at 184 k-points): 18 s on 4 vCPUs (AMD EPYC).", "Our DFT code, r²SCAN single point with density of states (5 atoms, 243 k-points, 1,944-point k-mesh for the density of states): 18 s on 4 vCPUs (AMD EPYC).", "Our DFT code, r²SCAN+SOC single point with density of states (5 atoms, 243 k-points, 1,944-point k-mesh for the density of states): 15 s on 16 vCPUs (AMD EPYC).", "Together these used 13 vCPU-minutes."]}}